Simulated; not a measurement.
{"material": "I4/m Zr₅Te₄(110) on I4/mcm Ta₂Si(101)", "family": "joints between two conductors", "design": {"substrate": "Ta2Si", "film": "Zr5Te4", "fit": 1}, "method": "One abrupt interface between two stoichiometric slabs in vacuum, at 0 K, with the film strained to the substrate. Each crystal was relaxed beforehand in r²SCAN+rVV10 in VASP. The learned potential PET-MAD ranked its faces and endings, and with D3 chose the arrangement, and but for a ferromagnet set the film's thinning and inner displacements and each slab's far face, which DFT holds as they are. r²SCAN+rVV10 in our DFT code (PAW, 480 eV, dipole correction) relaxed up to 6 Å on each side of the interface, and the same atoms of each slab alone, for up to three pairs of endings. The values are those of the pair with the highest work of separation less what its two cuts cost in the potential.", "check_against_measurements": {"summary": "The works were compared with published values for 30 pairs. The 6 pairs of solid elements, whose values rest on estimated surface energies, were 0.27 J/m² off (root mean square), but the 24 of a metal on a carbide, nitride or boride, mostly measured as liquid drops and then raised by 28% (the median by which the solid metals' calculated surface energies exceed their liquids' measured surface tensions), were 1.3 J/m² too high on average, and their differences hardly beat predicting none (1.15 against 1.26 J/m²). The work functions of 41 faces, nearly all of elements, were 0.31 eV off, and 0.11 eV too low on average. Works between other compounds, and the distance, are unchecked. About a fifth of the library was added after this comparison: most of its magnets, ordered alloys and semimetals, every crystal of over 24 atoms, and those with Pr, Nd or a noble gas.", "properties": {"work of separation": {"bar": "missed, with an error in a change of 1.18 J/m², against a bar of 0.45 and 1.44 for predicting no change", "least_change_taken_as_resolved": "1.45 J/m²"}, "contact potential": {"bar": "missed, with an error in a change of 0.41 eV, against a bar of 0.30 and 0.82 for predicting no change", "least_change_taken_as_resolved": "0.45 eV"}}}, "warnings": ["Nothing tests whether the two crystals would react, or whether this interface could be grown. Other faces, endings or oxygen contents can give very different values."], "substrate": {"formula": "Ta2Si", "space_group": "I4/mcm", "lattice_lengths_A": [6.152, 6.152, 5.042], "face": "(101)", "cells_in_the_ending": 1, "outer_planes_before_relaxing": "Ta, Si at 0.3 Å, Ta at 0.7 Å, Ta at 1.9 Å", "bare_work_function_eV": 4.05}, "film": {"formula": "Zr5Te4", "space_group": "I4/m", "lattice_lengths_A": [10.804, 10.804, 3.87], "face": "(110)", "cells_in_the_ending": 1, "outer_planes_before_relaxing": "ZrTe, Te at 0.8 Å, Zr at 2.1 Å, Zr at 2.5 Å", "bare_work_function_eV": 3.67}, "fit": "4 cells of Zr₅Te₄(110) on 5 of Ta₂Si(101), with [1-11] along [10-1], in 122.4 Å² and 162 atoms; the film is strained by +2.6% and +0.8% in the plane and −1.2% along its normal", "values": {"work_of_separation_J_per_m2": 1.81, "shortest_distance_across_A": 2.68, "contact_potential_eV": -0.38}, "standard_errors": {}, "definitions": {"work_of_separation_J_per_m2": "The energy to part the interface into two relaxed slabs, with the film still strained.", "shortest_distance_across_A": "The shortest distance between an atom of the substrate and one of the film.", "contact_potential_eV": "The film's work function less the substrate's, on the bare faces that join."}, "search": ["the learned potential PET-MAD, with D3's dispersion, relaxed 32 placings, and has a work of separation of 2.03 J/m² for this one", "Ta₂Si ends, before relaxing and in one cell of its face, in Ta, Si at 0.3 Å, Ta at 0.7 Å, Ta at 1.9 Å", "Zr₅Te₄ ends, before relaxing and in one cell of its face, in ZrTe, Te at 0.8 Å, Zr at 2.1 Å, Zr at 2.5 Å"], "other_endings": [], "bonding": "shortest distance across 2.68 Å (Zr–Si, the film's atom first); contacts within 1.17 times their covalent radii and 0.7 Å of both atoms' shortest: Zr–Si 3.3 per nm² at 2.68–2.99 Å, Te–Ta 9.8 per nm² at 2.74–3.46 Å, Zr–Ta 7.4 per nm² at 2.74–3.49 Å, Te–Si 0.8 per nm² at 2.80 Å", "structure": {"cell_A": [[6.292, 4.867, 0.0], [-12.556, 9.733, 0.0], [0.0, 0.0, 38.4]], "symbols": "Ta Si Ta Ta Si Ta Ta Si Ta Ta Si Ta Ta Si Ta Ta Si Ta Ta Si Ta Ta Si Ta Ta Si Ta Ta Si Ta Ta Si Ta Ta Si Ta Ta Si Ta Ta Si Ta Ta Si Ta Ta Si Ta Ta Si Ta Ta Si Ta Ta Si Ta Ta Si Ta Ta Si Ta Ta Si Ta Ta Si Ta Ta Si Ta Ta Si Ta Ta Si Ta Ta Si Ta Ta Si Ta Ta Si Ta Ta Si Ta Te Zr Te Zr Zr Zr Te Zr Te Te Zr Te Zr Zr Zr Te Zr Te Te Zr Te Zr Zr Zr Te Zr Te Te Zr Te Zr Zr Zr Te Zr Te Te Zr Te Zr Zr Zr Te Zr Te Te Zr Te Zr Zr Zr Te Zr Te Te Zr Te Zr Zr Zr Te Zr Te Te Zr Te Zr Zr Zr Te Zr Te", "substrate_atoms": 90, "positions_from_the_learned_potential_A": [[-9.58, 9.44, 6.89], [-7.01, 10.17, 6.8], [-5.63, 12.4, 7.44], [-3.19, 11.83, 8.59], [-8.13, 9.23, 8.97], [-5.64, 9.91, 9.28], [-5.64, 12.41, 10.52], [-9.41, 8.26, 10.88], [-3.06, 10.52, 11.25], [-5.67, 9.9, 12.44], [-4.37, 12.16, 12.79], [-8.14, 7.99, 13.14], [-3.13, 10.5, 14.4], [-5.63, 11.2, 14.73], [-10.61, 8.6, 15.02], [-8.18, 8.0, 16.17], [-6.75, 10.14, 16.69], [-4.29, 11.11, 16.93], [-5.82, 4.57, 6.89], [-3.24, 5.3, 6.8], [-1.87, 7.54, 7.44], [0.57, 6.97, 8.59], [-4.36, 4.37, 8.97], [-1.88, 5.05, 9.28], [-1.87, 7.54, 10.52], [0.65, 8.26, 10.88], [0.7, 5.65, 11.25], [-1.9, 5.04, 12.52], [-0.59, 7.29, 12.87], [1.91, 8.02, 13.2], [0.7, 5.65, 14.45], [-1.86, 6.35, 14.84], [-0.49, 8.6, 15.2], [1.96, 7.97, 16.56], [-3.12, 5.43, 16.84], [-0.4, 6.08, 16.96], [-4.55, 9.44, 6.89], [-1.98, 10.17, 6.8], [-6.9, 7.54, 7.44], [-4.45, 6.97, 8.59], [-3.1, 9.23, 8.97], [-0.61, 9.91, 9.28], [-6.9, 7.54, 10.52], [-4.38, 8.26, 10.88], [-4.32, 5.65, 11.25], [-0.64, 9.87, 12.46], [-5.62, 7.27, 12.8], [-3.1, 7.99, 13.19], [-4.37, 5.63, 14.48], [-6.91, 6.31, 14.69], [-5.53, 8.59, 15.0], [-3.15, 8.06, 16.4], [-1.82, 10.29, 16.73], [-5.67, 6.43, 16.89], [4.24, 4.57, 6.89], [0.52, 0.44, 6.8], [1.89, 2.67, 7.44], [-8.22, 11.83, 8.59], [-6.86, 14.1, 8.97], [-10.67, 9.91, 9.28], [1.89, 2.68, 10.52], [-8.14, 13.13, 10.88], [-8.09, 10.52, 11.25], [-10.7, 9.91, 12.44], [3.16, 2.44, 12.8], [-6.88, 12.89, 13.16], [-8.11, 10.49, 14.34], [1.9, 1.49, 14.72], [3.3, 3.71, 15.09], [-6.91, 12.77, 16.35], [-11.8, 10.12, 16.73], [-9.26, 10.77, 16.79], [-0.79, 4.57, 6.89], [1.79, 5.3, 6.8], [-3.13, 2.67, 7.44], [-0.69, 2.1, 8.59], [0.67, 4.37, 8.97], [3.15, 5.05, 9.28], [-3.14, 2.68, 10.52], [-0.62, 3.39, 10.88], [-0.56, 0.78, 11.25], [3.13, 5.06, 12.48], [-1.86, 2.46, 12.86], [0.65, 3.16, 13.18], [-0.59, 0.78, 14.43], [3.19, 6.38, 14.79], [-1.77, 3.75, 15.21], [0.7, 3.09, 16.43], [2.14, 5.37, 16.72], [4.64, 6.14, 16.97], [-8.57, 7.62, 31.6], [-5.7, 8.08, 31.2], [-2.82, 8.55, 30.8], [-1.19, 10.66, 29.54], [-4.4, 6.52, 29.01], [-4.46, 9.68, 28.61], [-2.83, 11.8, 27.34], [-6.25, 7.37, 26.67], [-3.33, 7.88, 26.55], [-7.06, 6.37, 24.03], [-4.15, 6.88, 23.91], [-4.44, 9.82, 23.32], [-2.8, 11.89, 21.96], [-5.93, 7.81, 21.54], [-2.9, 8.62, 21.21], [-7.42, 5.77, 19.83], [-7.83, 8.67, 18.99], [-4.77, 8.99, 18.93], [-11.71, 10.06, 31.6], [-8.84, 10.52, 31.2], [-5.96, 10.98, 30.8], [-4.33, 13.1, 29.54], [-7.54, 8.95, 29.01], [-7.6, 12.11, 28.61], [-5.97, 14.23, 27.34], [-9.38, 9.81, 26.67], [-6.47, 10.32, 26.55], [-10.2, 8.8, 24.03], [-7.29, 9.31, 23.91], [-7.54, 12.2, 23.17], [-12.19, 9.46, 21.92], [-9.13, 10.14, 21.51], [-5.98, 10.85, 21.02], [-4.39, 12.98, 19.67], [1.47, 1.35, 19.14], [-8.09, 11.8, 19.11], [-2.29, 2.76, 31.6], [0.58, 3.22, 31.2], [3.45, 3.68, 30.8], [5.09, 5.8, 29.54], [1.87, 1.65, 29.01], [1.82, 4.81, 28.61], [3.45, 6.93, 27.34], [0.03, 2.51, 26.67], [2.95, 3.02, 26.55], [-0.79, 1.5, 24.03], [2.13, 2.01, 23.91], [1.84, 4.9, 23.39], [3.43, 6.98, 21.99], [0.19, 2.91, 21.55], [3.2, 3.68, 21.17], [4.87, 5.74, 19.8], [-1.7, 3.8, 18.7], [1.22, 4.22, 19.08], [-5.43, 5.19, 31.6], [-2.56, 5.65, 31.2], [0.31, 6.11, 30.8], [1.95, 8.23, 29.54], [-1.26, 4.08, 29.01], [-1.32, 7.24, 28.61], [0.31, 9.36, 27.34], [-3.11, 4.94, 26.67], [-0.19, 5.45, 26.55], [-3.93, 3.93, 24.03], [-1.01, 4.45, 23.91], [-1.27, 7.35, 23.28], [-5.86, 4.56, 21.98], [-2.79, 5.25, 21.53], [0.33, 6.01, 21.18], [1.87, 8.03, 19.7], [-4.44, 6.05, 19.3], [-1.65, 6.91, 19.27]], "relaxed_positions_A": [[-9.58, 9.44, 6.89], [-7.01, 10.17, 6.8], [-5.63, 12.4, 7.44], [-3.19, 11.83, 8.59], [-8.13, 9.23, 8.97], [-5.64, 9.91, 9.28], [-5.64, 12.41, 10.52], [-9.41, 8.26, 10.88], [-3.06, 10.52, 11.25], [-5.64, 9.91, 12.48], [-4.37, 12.17, 12.81], [-8.13, 7.99, 13.14], [-3.14, 10.5, 14.41], [-5.64, 11.2, 14.76], [-10.63, 8.6, 15.07], [-8.22, 7.99, 16.24], [-6.77, 10.12, 16.75], [-4.3, 11.06, 16.95], [-5.82, 4.57, 6.89], [-3.24, 5.3, 6.8], [-1.87, 7.54, 7.44], [0.57, 6.97, 8.59], [-4.36, 4.37, 8.97], [-1.88, 5.05, 9.28], [-1.87, 7.54, 10.52], [0.65, 8.26, 10.88], [0.7, 5.65, 11.25], [-1.87, 5.05, 12.54], [-0.59, 7.29, 12.87], [1.91, 8.01, 13.19], [0.65, 5.65, 14.48], [-1.87, 6.35, 14.87], [-0.52, 8.59, 15.19], [1.94, 7.93, 16.56], [-3.17, 5.39, 16.9], [-0.44, 6.09, 17.01], [-4.55, 9.44, 6.89], [-1.98, 10.17, 6.8], [-6.9, 7.54, 7.44], [-4.45, 6.97, 8.59], [-3.1, 9.23, 8.97], [-0.61, 9.91, 9.28], [-6.9, 7.54, 10.52], [-4.38, 8.26, 10.88], [-4.32, 5.65, 11.25], [-0.61, 9.88, 12.49], [-5.62, 7.27, 12.81], [-3.1, 7.96, 13.18], [-4.38, 5.66, 14.5], [-6.93, 6.31, 14.72], [-5.55, 8.59, 15.01], [-3.16, 8.01, 16.44], [-1.84, 10.27, 16.75], [-5.68, 6.43, 16.92], [4.24, 4.57, 6.89], [0.52, 0.44, 6.8], [1.89, 2.67, 7.44], [-8.22, 11.83, 8.59], [-6.86, 14.1, 8.97], [-10.67, 9.91, 9.28], [1.89, 2.68, 10.52], [-8.14, 13.13, 10.88], [-8.09, 10.52, 11.25], [-10.68, 9.92, 12.47], [3.16, 2.44, 12.83], [-6.87, 12.88, 13.15], [-8.11, 10.52, 14.41], [1.88, 1.47, 14.76], [3.25, 3.7, 15.12], [-6.93, 12.75, 16.36], [-11.84, 10.11, 16.8], [-9.3, 10.79, 16.84], [-0.79, 4.57, 6.89], [1.79, 5.3, 6.8], [-3.13, 2.67, 7.44], [-0.69, 2.1, 8.59], [0.67, 4.37, 8.97], [3.15, 5.05, 9.28], [-3.14, 2.68, 10.52], [-0.62, 3.39, 10.88], [-0.56, 0.78, 11.25], [3.16, 5.06, 12.51], [-1.86, 2.46, 12.87], [0.65, 3.14, 13.17], [-0.62, 0.79, 14.47], [3.16, 6.36, 14.81], [-1.82, 3.74, 15.23], [0.65, 3.06, 16.43], [2.1, 5.35, 16.76], [4.58, 6.15, 17.0], [-8.62, 7.65, 31.7], [-5.74, 8.1, 31.31], [-2.87, 8.57, 30.91], [-1.24, 10.68, 29.64], [-4.45, 6.54, 29.12], [-4.5, 9.7, 28.71], [-2.88, 11.82, 27.44], [-6.29, 7.39, 26.77], [-3.37, 7.9, 26.66], [-7.11, 6.39, 24.14], [-4.2, 6.9, 24.02], [-4.49, 9.82, 23.38], [-2.86, 11.89, 22.05], [-6.01, 7.81, 21.64], [-2.94, 8.61, 21.27], [-7.49, 5.76, 19.98], [-7.86, 8.58, 19.07], [-4.89, 9.01, 19.04], [-11.76, 10.08, 31.7], [-8.88, 10.54, 31.31], [-6.01, 11.0, 30.91], [-4.38, 13.12, 29.64], [-7.59, 8.97, 29.12], [-7.64, 12.13, 28.71], [-6.02, 14.25, 27.44], [-9.43, 9.83, 26.77], [-6.51, 10.34, 26.66], [-10.25, 8.82, 24.14], [-7.33, 9.33, 24.02], [-7.61, 12.21, 23.27], [-12.24, 9.45, 22.02], [-9.15, 10.17, 21.6], [-6.05, 10.92, 21.12], [-4.41, 13.02, 19.8], [1.43, 1.33, 19.2], [-8.14, 11.75, 19.18], [-2.34, 2.78, 31.7], [0.53, 3.24, 31.31], [3.41, 3.7, 30.91], [5.04, 5.82, 29.64], [1.83, 1.67, 29.12], [1.78, 4.83, 28.71], [3.4, 6.95, 27.44], [-0.01, 2.53, 26.77], [2.9, 3.04, 26.66], [-0.83, 1.52, 24.14], [2.08, 2.03, 24.02], [1.79, 4.9, 23.43], [3.4, 7.0, 22.07], [0.15, 2.91, 21.63], [3.21, 3.7, 21.21], [4.86, 5.77, 19.9], [-1.8, 3.79, 18.8], [1.15, 4.18, 19.12], [-5.48, 5.21, 31.7], [-2.6, 5.67, 31.31], [0.27, 6.13, 30.91], [1.9, 8.25, 29.64], [-1.31, 4.1, 29.12], [-1.36, 7.26, 28.71], [0.26, 9.38, 27.44], [-3.15, 4.96, 26.77], [-0.24, 5.47, 26.66], [-3.97, 3.95, 24.14], [-1.06, 4.47, 24.02], [-1.32, 7.34, 23.35], [-5.94, 4.55, 22.08], [-2.84, 5.28, 21.6], [0.26, 6.03, 21.22], [1.82, 8.07, 19.85], [-4.51, 6.05, 19.37], [-1.73, 6.89, 19.29]], "largest_force_eV_per_A": 0.065}, "run_times": ["structure search with the learned potential PET-MAD and D3 (162 atoms): 224 s on 16 vCPUs (AMD EPYC).", "r²SCAN+rVV10 relaxation of a slab in our DFT code, 3 runs (72 to 162 atoms): 70 to 471 s each on 16 vCPUs (AMD EPYC, Intel Xeon).", "r²SCAN+rVV10 single point of a slab in our DFT code, 3 runs (72 to 162 atoms): 35 to 282 s each on 16 vCPUs (AMD EPYC, Intel Xeon)."]}